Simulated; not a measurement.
{"formula": "Ga6Ge5", "space_group": "R-3c", "property": "electric field gradients and quadrupole couplings", "method": {"name": "r²SCAN", "program": "dft", "known_error": "In our tests on 74 crystals, 83 quadrupole couplings of various elements lay typically 10% from the measured ones, and within 25% four times in five, though small ones can be far off."}, "notes": ["The gradients are for atoms at rest. Vzz is the tensor's principal value of largest size. A coupling is the size of eQVzz/h, for the isotope's tabulated quadrupole moment Q (Stone, IAEA, INDC(NDS)-0833, 2021). A site's number counts its element's sites in the structure's order."], "caution": "Some of these results are doubtful; see the notes after them.", "structure": {"cell": {"a": 11.496, "c": 11.593}, "sites": [["Ga", "36f", 0.0787, 0.2393, 0.4061], ["Ge", "12c", 0, 0, 0.1442], ["Ge", "18e", 0.3564, 0, 0.25]], "relaxed_in": "r²SCAN", "starting_structure": "a guess, made by putting other elements into another crystal's structure, and relaxing or resizing it with learned potentials"}, "values": {"sites": {"Ga": {"Vzz_1e21_V_per_m2": -6.71, "asymmetry": 0.53, "Vzz_axis": "towards a neighbouring Ge", "isotope": "69Ga", "quadrupole_coupling_size_MHz": 27.7, "highest_NQR_line_MHz": 14.5}, "Ge1": {"Vzz_1e21_V_per_m2": -0.76, "asymmetry": 0.0, "isotope": "73Ge", "quadrupole_coupling_size_MHz": 3.58, "highest_NQR_line_MHz": 0.597}, "Ge2": {"Vzz_1e21_V_per_m2": -2.77, "asymmetry": 0.88, "isotope": "73Ge", "quadrupole_coupling_size_MHz": 13.1, "highest_NQR_line_MHz": 2.04}}}, "ground_state": {"method": "r²SCAN", "program": "dft", "energy_above_hull_meV_per_atom": 70, "magnetic_order": "none"}, "notes_on_the_results": {"notes": ["By Löwdin's projections, Ga's p orbital along the axis of Vzz holds 0.69 electrons, and the two across it 0.57 each on average. These counts move charge from anions to cations, so they compare only between sites with like neighbours, and to about 0.03 electron. In our tests an imbalance of under 0.2 electron followed the gradient poorly.", "Where the asymmetry is near 1, Vzz's sign and axis say little.", "The remaining notes are on the crystal's structure and ground state.", "The ground state's bands, in r²SCAN, touch or overlap only slightly, and that functional can close a real gap."]}, "run_times": {"this_property": ["r²SCAN single point with electric field gradients (22 atoms, 100 k-points): 24 s on 4 vCPUs (AMD EPYC).", "r²SCAN single point (22 atoms, 100 k-points): 36 s on 4 vCPUs (AMD EPYC).", "Together these used 4.0 vCPU-minutes."]}}